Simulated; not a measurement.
{"formula": "SrY2O4", "space_group": "Cmcm", "property": "point defect", "of": {"defect": "Y on Sr's site"}, "method": {"name": "HSE06 supercell at one k-point, with the atoms held where r²SCAN left them after a search in PBEsol, and corrected for its size", "program": "VASP 6.6.1, with our DFT code for the band gap and the permittivities, and pydefect 0.10.1 for the correction"}, "notes": ["Charges from +1 to −1 were calculated, in a supercell of 70 atoms whose images lie 10.1 Å apart. There, at one mean-value k-point, away from Γ, VASP relaxed ten defect structures with PBEsol, and then, with r²SCAN, the best at each charge that the defect held. A relaxation stops, often at its first step in the second functional, once it is predicted to gain under 4 meV more in the first or 8 meV in the second, and that gain is counted. One that runs out of steps may have up to 50 meV left. The size correction (after Kumagai and Oba) uses a static permittivity of 16.2 to 19.2 by axis.", "Only the nearest neighbours are listed, so longer bonds may be left out.", "The remaining notes are on the crystal's structure and ground state.", "The gap in r²SCAN is typically 20 to 30% too narrow, by our tests."], "caution": "Some of these results are doubtful; see the notes after them.", "structure": {"cell": {"a": 3.363, "b": 11.15, "c": 11.096}, "sites": [["Sr", "4c", 0, 0.1128, 0.25], ["Y", "8f", 0, 0.3669, 0.0727], ["O", "4a", 0, 0, 0], ["O", "4c", 0, 0.4545, 0.25], ["O", "8f", 0, 0.2645, 0.6087]], "relaxed_in": "r²SCAN", "starting_structure": "a calculated one from the Alexandria database"}, "values": {"host_band_gap_eV": 4.7, "stable_charges": [1, 0], "transition_levels": [{"charges": "+1/0", "above_valence_band_eV": 4.67, "below_conduction_band_eV": 0.03, "kind": "shallow donor"}]}, "ground_state": {"method": "r²SCAN", "program": "our DFT code", "energy_above_hull_meV_per_atom": 32, "magnetic_order": "none"}, "notes_on_the_results": {"notes": ["VASP then ran HSE06 on two of the defect's structures and on the perfect cell, with the atoms held. Those are the states that were stable in r²SCAN or might become so, and the hybrid hasn't tested any other charge. The valence-band top is the perfect cell's highest level, moved by r²SCAN's step from its k-point to the true top, and the gap of 4.7 eV is HSE06's by our DFT code.", "As the Fermi level rises through the gap, the defect's charge goes from +1 to 0. (+1/0) is shallow: no deeper state of its electron was found, and a hydrogen-like model with a calculated band mass of 0.72 free-electron masses binds it by roughly 0.03 eV. No negative state was found to be stable in the gap.", "Counting from the valence-band top, the study from r²SCAN's energies, in the same gap, has (+1/0) shallow, about 0.03 eV from the conduction-band bottom by a hydrogen-like model.", "At a charge of +1, it has 6 O at 2.22 to 2.54 Å, where Sr had 6 O at 2.44 to 2.68 Å.", "In HSE06 some of the charge is in a band at a charge of 0, so that state is left out.", "At a charge of −1 the extra electrons spread widely from each of the search's usual starting structures that settled in PBEsol, whose conduction band lies too low. So four distorted starting structures were relaxed again at a k-point where that band lies 0.72 eV higher. None gave a settled structure with those electrons localised in the gap. A DX centre isn't ruled out.", "These further numbers aren't settled. A state at a charge of 0 isn't counted, since some of the charge is in a band. If it is counted, then by HSE06's own states, at +1 and 0, (+1/0) lies 0.10 eV inside the conduction band. The energy of so spread an electron depends on the cell. At its one k-point, the perfect crystal's lowest empty level lies 0.36 eV above the conduction-band bottom, and the electron gains up to 0.13 eV by exchange with itself.", "A shallow level's depth isn't the hybrid's own, since the model takes its mass and permittivity from the study in r²SCAN. HSE06 often makes so wide a gap too narrow, by a few tenths of an eV or, in the widest, by over 2 eV, so levels may lie further from one edge or both than is given, and one just inside the true gap may be missed.", "The remaining notes are on the crystal's structure and ground state.", "The crystal lies 32 meV per atom above another structure of this formula, a measured one (COD 2002282) in space group Pnma."], "on_the_method": {"known_error": "This sort of defect wasn't checked systematically, but donors' levels deeper than 0.1 eV were 0.3 eV from measured ones on average, and anion vacancies' 0.5 eV."}}, "run_times": {"this_property": ["Our DFT code, r²SCAN single point (14 atoms, 48 k-points): 9 s on 4 vCPUs (AMD EPYC).", "Our DFT code, HSE06 single point with band energies (14 atoms, 24 k-points, bands at 1 k-point): 30 s on 16 vCPUs (AMD EPYC).", "Our DFT code, r²SCAN single point with band energies (14 atoms, 96 k-points, bands at 4 k-points): 13 s on 4 vCPUs (AMD EPYC).", "Our DFT code, r²SCAN DFPT Γ-point phonons, permittivity and Born charges with their ground state (14 atoms, 48 k-points, further k-points of its own for the field's response): 28 s on 16 vCPUs (AMD EPYC).", "pydefect, finite-size charge corrections, 12 runs: 2 to 4 s each on 4 vCPUs, summing to 35 s.", "Its runs, timed or not, include those on the perfect crystal, and the semilocal search for the defect's structures."]}}